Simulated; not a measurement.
{"formula": "NaFe(SO4)2", "space_group": "C2/m", "property": "electronic permittivity and Born charges", "method": {"name": "HSE06 perturbation theory, with the ions held, on the structure from r²SCAN+U (U = 2.5 eV on Fe), in its magnetic order and averaged over that order's domains", "program": "dft", "known_error": "In our tests of HSE06 on 15 magnetic insulators, beside four in which it gave no value or didn't finish, the electronic permittivity was typically 6% from the measured one, and no crystal's mean error was much over 10%, except in two compounds of Eu, whose values were 20 and 51% too high."}, "notes": ["The indices and the reflectance, at normal incidence, hold well below the gap and above the vibrations, and the polarisability is by Clausius and Mossotti's relation. A single permittivity is a mean over directions, and the single index and the reflectance follow from the mean electronic permittivity. The principal indices are listed lowest first, and the birefringence is their spread.", "Tensors have x along a and y in the plane of a and b, and a Born tensor is that of the atom at its site's listed position, with a row for each direction of the field. An element's sites are numbered in the structure's order.", "The structure's stability wasn't tested in HSE06.", "The remaining notes are on the crystal's structure and ground state.", "In our tests on oxides, the gap in r²SCAN with a U missed measured ones by 0.5 eV on average, and was about as often too wide as too narrow.", "r²SCAN+U can choose the wrong magnetic order, or give one to a crystal that really has none."], "structure": {"cell": {"a": 8.019, "b": 5.2, "c": 7.09, "beta": 91.52}, "sites": [["Na", "2a", 0, 0, 0], ["Fe", "2c", 0, 0, 0.5], ["S", "4i", 0.3601, 0, 0.723], ["O", "4i", 0.2406, 0, 0.5599], ["O", "4i", 0.2824, 0, 0.9036], ["O", "8j", 0.0313, 0.2672, 0.2947]], "relaxed_in": "r²SCAN+U (U = 2.5 eV on Fe)", "starting_structure": "a calculated one from the Materials Project"}, "values": {"electronic_permittivity": 2.84, "refractive_index": 1.69, "principal_refractive_indices": [1.612, 1.713, 1.73], "birefringence": 0.118, "reflectance_below_the_gap": 0.065, "electronic_polarisability_Å3_per_formula_unit": 13.4, "electronic_permittivity_tensor": [[2.94, 0, 0], [0, 2.99, 0], [0, 0, 2.6]], "born_charges_e": [{"site": "Na", "mean": 1.22, "tensor": [[1.12, 0, 0.1], [0, 1.1, 0], [-0.13, 0, 1.43]]}, {"site": "Fe", "mean": 3.92, "tensor": [[4.43, 0, -0.81], [0, 4.43, 0], [0.58, 0, 2.88]]}, {"site": "S", "mean": 4.15, "tensor": [[4.31, 0, 0.92], [0, 4.63, 0], [-0.53, 0, 3.52]]}, {"site": "O1", "mean": -1.75, "tensor": [[-2.84, 0, -1.26], [0, -1.0, 0], [-0.76, 0, -1.42]]}, {"site": "O2", "mean": -1.37, "tensor": [[-1.27, 0, 0.25], [0, -1.03, 0], [0.56, 0, -1.81]]}, {"site": "O3", "mean": -1.8, "tensor": [[-1.49, -0.92, 0.23], [-0.93, -2.68, 0.63], [0.25, 0.46, -1.22]]}]}, "ground_state": {"method": "r²SCAN+U", "program": "dft", "energy_above_hull_meV_per_atom": 0, "magnetic_order": "antiferromagnetic"}, "run_times": {"this_property": ["HSE06 single point (24 atoms, 16 k-points, spin-polarised): 20 s on 16 vCPUs (AMD EPYC).", "HSE06 DFPT permittivity and Born charges with their ground state (24 atoms, 16 k-points, further k-points of its own for the field's response, spin-polarised): 3.2 min on 32 vCPUs (Intel Xeon).", "Together these used 1.8 vCPU-hours."]}}